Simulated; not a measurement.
{"formula": "Li3Tl3MgCl8", "space_group": "R-3m", "property": "electric field gradients and quadrupole couplings", "method": {"name": "r²SCAN+rVV10", "program": "dft", "known_error": "In our tests on 74 crystals, 83 quadrupole couplings of various elements lay typically 10% from the measured ones, and within 25% four times in five, though small ones can be far off."}, "notes": ["The gradients are for atoms at rest. Vzz is the tensor's principal value of largest size. A coupling is the size of eQVzz/h, for the isotope's tabulated quadrupole moment Q (Stone, IAEA, INDC(NDS)-0833, 2021). A site's number counts its element's sites in the structure's order.", "Spin–orbit coupling is left out, which can move the gradients at and beside Tl. In our tests it moved some heavy elements' by next to nothing, and Bi's in Bi₂Se₃ by over half.", "We haven't compared a gradient at Tl with measurement, so the known error doesn't cover it.", "The remaining notes are on the crystal's structure and ground state.", "Without spin–orbit coupling, the gap in r²SCAN+rVV10 of a halide of Tl or Pb is typically about 10% too narrow.", "With spin–orbit coupling a gap in r²SCAN+rVV10 is usually too narrow, so it needn't be nearer the real one than the gap without."], "caution": "Some of these results are doubtful; see the notes after them.", "values": {"sites": {"Li": {"Vzz_1e21_V_per_m2": -0.019, "asymmetry": 0.91, "isotope": "7Li", "quadrupole_coupling_size_MHz": 0.018, "highest_NQR_line_MHz": 0.01}, "Tl": {"Vzz_1e21_V_per_m2": -11.5, "asymmetry": 0.07}, "Mg": {"Vzz_1e21_V_per_m2": 0.21, "asymmetry": 0.0, "isotope": "25Mg", "quadrupole_coupling_size_MHz": 1.02, "highest_NQR_line_MHz": 0.305}, "Cl1": {"Vzz_1e21_V_per_m2": 2.01, "asymmetry": 0.0, "Vzz_axis": "along c", "isotope": "35Cl", "quadrupole_coupling_size_MHz": 3.97, "highest_NQR_line_MHz": 1.98}, "Cl2": {"Vzz_1e21_V_per_m2": -1.81, "asymmetry": 0.71, "Vzz_axis": "at right angles to c", "isotope": "35Cl", "quadrupole_coupling_size_MHz": 3.57, "highest_NQR_line_MHz": 1.93}}}, "structure": {"cell": {"a": 7.496, "c": 22.084}, "sites": [["Li", "9d", 0.5, 0, 0.5], ["Tl", "9e", 0.5, 0, 0], ["Mg", "3b", 0, 0, 0.5], ["Cl", "6c", 0, 0, 0.2293], ["Cl", "18h", 0.1626, 0.8374, 0.5625]], "relaxed_in": "r²SCAN+rVV10", "starting_structure": "a calculated one from the Alexandria database"}, "ground_state": {"method": "r²SCAN+rVV10", "program": "dft", "energy_above_hull_meV_per_atom": 51, "magnetic_order": "none"}, "notes_on_the_results": {"notes": ["By Löwdin's projections, Cl1's p orbital along the axis of Vzz holds 1.83 electrons, and the two across it 1.89 each on average; Cl2's p orbital along the axis of Vzz holds 1.89 electrons, and the two across it 1.88 each on average. These counts move charge from anions to cations, so they compare only between sites with like neighbours, and to about 0.03 electron. In our tests an imbalance of under 0.2 electron followed the gradient poorly.", "Where the asymmetry is near 1, Vzz's sign and axis say little."]}, "run_times": {"this_property": ["r²SCAN+rVV10 single point with electric field gradients (15 atoms, 100 k-points): 24 s on 4 vCPUs (Intel Xeon).", "r²SCAN+rVV10 single point (15 atoms, 100 k-points): 31 s on 4 vCPUs (Intel Xeon).", "Together these used 3.7 vCPU-minutes."]}}